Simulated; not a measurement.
{"step": "H2* + Cl* → HCl* + H*", "face": "hexagonal MoSi₂(10-11)", "about": "Part of a network of reactions for the thermal atomic layer deposition of MoSi2 on itself. The slab was cut from the crystal at rev-vdW-DF2's lattice (a = 4.612, c = 6.600 Å), and is 6.8 Å thick, with its lowest 45% of atoms held and Si outermost. In rev-vdW-DF2 it had the lowest surface energy, by only 0.7%, of 24 endings of 6 low-index faces that aren't polar, each in its smallest cell, at chemical potentials midway between those of the film's equilibria with its two neighbouring solids. In rev-vdW-DF2's tests of this slab with Cl, CO and an adatom, a finer k-mesh than the energies' moved an energy of adsorption by up to 0.02 eV (1.5%), a wider cell (where the site was the same) by 0.02 eV (1.3%), and more held layers by 0.03 eV (2.0%), where the percentages are of those energies' mean size. The solid MoSi2 of a cycle's reactions is the usual form, against which this one's static energy is +0.028 eV an atom in rev-vdW-DF2. The film is taken to be this form of the crystal, though it may grow in another, or be amorphous.", "method": "Plane-wave PAW DFT in our DFT code. rev-vdW-DF2 made the structures and vibrations, from starts that learned potentials proposed, and r²SCAN+rVV10, optB88-vdW and RPBE are single points on those structures. optB88-vdW is close kin to rev-vdW-DF2, so their agreement shows little, and RPBE has no dispersion, so it binds large fragments too weakly. A star marks what is adsorbed. Each fragment is alone in its cell on a clean face, where a film that grows is crowded and rough. Energies are electronic, with no zero-point energy unless they say so. The slab is Mo18Si42, with its lowest 27 atoms held, in a cell of 1.07 nm² by 22.5 Å, with a dipole correction. Its k-mesh is 2×2 shifted for structures and 3×3 for energies, which are extrapolated from a Gaussian smearing of 0.2 eV. Each energy had a search for lower electronic states. rev-vdW-DF2's also tested for a magnet, and the other methods have spin only where it found one. Wavenumbers are with the slab held still, so by the reduced mass the stretch of a bond to one of its atoms is too low, by up to about half where that atom is much the lighter. Reactants and products are each at their lowest found, and apart, from runs that aren't among those timed here. For a metal complex that any cycle doses, a whole silane, H2, O2, O3 and N2O, that is only among the forms in which it lands from the gas. Atoms count as bonded within 1.22 times the sum of their covalent radii plus 0.1 Å, and hollows of different stacking aren't told apart.", "search": "The learned potential PET-MAD began 18 scans and 40 guesses with the bonds half made, and refined the lowest, which it also tried at 24 other places. Another learned potential climbed from 32 copies of the lowest tops. DFT tried 4 of the lowest paths, and a lower one may exist. Moves between sites and conformers are taken to be faster than the step. One calculator jumped between all these structures, which is the likely cause of any warning on its trajectory's energy.", "known_errors": ["Against 15 barriers of small molecules on Ru, Rh, Ir and NiAl, derived from measurements (three are those of functionals that match molecular beams, one of them RPBE), the mean absolute error was 0.41 eV (46% of the mean size) in rev-vdW-DF2, 0.50 (55%) in r²SCAN+rVV10, 0.35 (39%) in optB88-vdW and 0.16 (18%) in RPBE. On average rev-vdW-DF2 put the 7 from the gas 0.56 eV (77%) too low, the 5 splittings on the surface 0.29 eV (31%) too low and the 3 recombinations 0.28 eV (22%) too high. In rev-vdW-DF2, 29 differences between them of over 0.2 eV (0.87 on average) were 58% off, and 86% had the right sign. So rev-vdW-DF2 missed our pass mark (0.2 eV and 25%, with differences under 50% off and 85% right in sign). RPBE met it. Trends between faces are barely tested. No measured case had a halogen, a precursor or a large ligand, or was on Mo or a silicide.", "A random 162 steps were searched again on PET-MAD alone, about three times as hard and from another seed. In rev-vdW-DF2 its top was over 0.1 eV lower (about 14% of a typical barrier) in 24, and that much higher in 11. Only 10 of the lower ones were converged saddles that lead to the products, and those were at most 0.5 eV lower.", "As a test of the program alone, VASP made r²SCAN+rVV10 single points on the same structures for 1099 steps of smaller fragments without spin. Its barriers differed from our DFT code's by a mean 0.004 eV (0.6% of their mean size), and by at most 0.03."], "outcome": "The top is a saddle that was converged on DFT's forces, with a negative curvature along its mode. DFT relaxations from its two sides gave the structures before and after it. Those could stop at 0.05 eV/Å, so either may be a shelf and no true minimum.", "top_above_the_reactants_eV": {"rev-vdW-DF2": 1.17, "r²SCAN+rVV10": 1.11, "optB88-vdW": 1.22, "RPBE": 1.31, "range": "0.20 eV, 17% of their mean size (0.11 eV without RPBE)"}, "reaction_energy_eV": {"rev-vdW-DF2": 0.69, "r²SCAN+rVV10": 0.69, "optB88-vdW": 0.73, "RPBE": 0.53, "range": "0.20 eV, 30% of their mean size (0.04 eV without RPBE)", "signs": "agree"}, "rates": {"about": "By transition-state theory, at kT/h over the highest in free energy of the top and the two sides, with no tunnelling, diffusion or count of equivalent paths. Where two fragments meet, a constant is per site, and is to be multiplied by both coverages. The adsorbate's atoms vibrate harmonically on a rigid slab, with imaginary modes and those under 50 cm⁻¹ raised to that, which understates the entropy of what is loosely bound.", "°C": [200, 300, 400], "forward": {"rev-vdW-DF2_zero_point_change_to_the_top_eV": 0.01, "rev-vdW-DF2_prefactor_over_the_top_at_300_°C_per_s": "8.4e+09", "log10_rate_constant_per_s": {"rev-vdW-DF2": [-2.5, -0.5, 0.9], "r²SCAN+rVV10": [-1.9, 0.0, 1.3], "optB88-vdW": [-3.0, -0.9, 0.6], "RPBE": [-4.0, -1.7, -0.1], "range": [2.1, 1.7, 1.4], "range_without_RPBE": [1.1, 0.9, 0.7]}}, "backward": {"rev-vdW-DF2_zero_point_change_to_the_top_eV": -0.04, "rev-vdW-DF2_prefactor_over_the_top_at_300_°C_per_s": "1.5e+11", "log10_rate_constant_per_s": {"rev-vdW-DF2": [6.5, 7.3, 7.8], "r²SCAN+rVV10": [7.1, 7.8, 8.3], "optB88-vdW": [6.4, 7.2, 7.8], "RPBE": [3.3, 4.7, 5.6], "range": [3.8, 3.1, 2.7], "range_without_RPBE": [0.7, 0.6, 0.5]}}}, "in_rev-vdW-DF2": {"apart": {"H2*": "no bond to the slab", "Cl*": "Cl to 1 Mo and 1 Si", "HCl*": "no bond to the slab", "H*": "H to 1 Mo and 1 Si"}, "along_the_path": {"before": {"eV_against_the_top_on_the_structures_mesh": -1.15, "parting_H1–H2_Å": 0.75, "forming_H1–Cl3_Å": 3.91, "bonded": "Cl to 1 Mo and 1 Si"}, "top": {"eV_against_the_top_on_the_structures_mesh": 0.0, "parting_H1–H2_Å": 1.21, "forming_H1–Cl3_Å": 1.44, "bonded": "H to 1 Si; Cl to 1 Mo"}, "after": {"eV_against_the_top_on_the_structures_mesh": -0.01, "parting_H1–H2_Å": 1.44, "forming_H1–Cl3_Å": 1.37, "bonded": "H to 1 Si; Cl to 1 Mo"}}, "at_the_top": {"bonds_to_the_slab_Å": {"H2–Si(s)": [1.59], "Cl3–Mo(s)": [2.68]}, "own_bonds_Å": {"H1–Cl3": 1.44}, "bader_charge_e": -0.65, "bader_charges_e": {"H1": 0.32, "H2": -0.55, "Cl3": -0.42}, "work_function_eV": {"clean": 5.07, "with_it": 4.76}, "d_band_centre_of_the_bonded_atoms_when_clean_eV": -0.1, "largest_move_of_a_slab_atom_Å": 1.15, "wavenumbers_cm-1": "176i 127 141 310 515 782 804 1093 1768", "structure_Å": "H1 0.00 0.00 1.09; H2 0.00 -1.19 0.92; Cl3 -0.13 1.43 1.23; Si(s) -0.31 -1.73 -0.55; Mo(s) 0.48 2.40 -1.19"}}, "notes_on_the_results": {"doubts": ["The top moves an atom of the slab by 1.15 Å, so it doesn't simply lie on the face as that was cut."]}, "run_times": ["a search for a fragment's poses with the learned potential PET-MAD (62 atoms): 110 s on 16 vCPUs (AMD EPYC).", "a search for a step's saddles with the learned potential PET-MAD (63 atoms): 1,458 s on 16 vCPUs (AMD EPYC).", "rev-vdW-DF2 search for a saddle and its ends in our DFT code, with the learned potential PET-MAD choosing the steps, 2 runs (63 atoms): 251 to 286 s each on 16 vCPUs (AMD EPYC).", "rev-vdW-DF2 relaxation of a slab in our DFT code (60 atoms): 35 s on 16 vCPUs (Intel Xeon).", "rev-vdW-DF2 single point on a slab in our DFT code, with a search for lower electronic states, 3 runs (60 to 63 atoms): 17 to 220 s each on 16 vCPUs (AMD EPYC).", "r²SCAN+rVV10 single point on a slab in our DFT code, with a search for lower electronic states, 2 runs (60 to 63 atoms): 55 to 61 s each on 16 vCPUs (AMD EPYC).", "optB88-vdW single point on a slab in our DFT code, with a search for lower electronic states, 2 runs (60 to 63 atoms): 51 to 101 s each on 16 vCPUs (Intel Xeon).", "RPBE single point on a slab in our DFT code, with a search for lower electronic states, 2 runs (60 to 63 atoms): 34 to 62 s each on 16 vCPUs (Intel Xeon).", "searches for saddles and their ends with a learned potential, and not DFT (63 atoms): 23 s on one shared H100.", "rev-vdW-DF2 force constants of an adsorbate by finite differences in our DFT code (63 atoms): 196 s on 16 vCPUs (AMD EPYC)."]}